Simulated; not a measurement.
{"formula": "Sr3TiNb2O9", "space_group": "P-3m1", "property": "orbital make-up of the electronic states", "method": {"name": "r²SCAN+U (U = 1.4 eV on Ti), with Löwdin's projections of the states", "program": "our DFT code", "known_error": "In our tests on eleven compounds of Cr to Ni, VASP's U, which acts on other orbitals than our DFT code's, gave the d states 1 to 9 points more of the valence edge, in one made the lowest empty state another band's, and moved the d states' centre up by up to 0.4 eV and the anion's p down by up to 0.6 in the five where those were compared, while another choice of orbitals often changes a share by 10 to 60% of itself."}, "notes": ["Our DFT code projects the states on free atoms' orbitals, made orthogonal by Löwdin's method, and our own script averages over energy, so counts and shares are approximate.", "A shell's centre is the mean energy of the middle 80% of its filled states, over all its element's atoms, and its marks are the means around their 10% and 90% points. Its count includes its share of the bonds, so a formally empty shell has one too.", "What a shell has below the lowest energy that is counted, as in the 2s bands of N, O and F, is left out, so its count can be short.", "Energies are from the Fermi level, and states are counted down to −12 eV. A shell may have gaps between its marks, so its centre is a mean and needn't be a level. Weight in a distant band can pull a mark far out, and the centre too.", "The U lowers the filled states of the shell that it acts on and raises the empty ones, so these figures depend on its size.", "Densities of states are of both spins, and are converged to about 5%, except beside narrow peaks and in dips. Those at the Fermi level are averaged over about 0.1 eV, so beside a steep edge they take in its tail.", "The rest of the states lies in shells that aren't named, such as most elements' outer s, or in no orbital, as between the atoms. Most metals' empty p shells aren't projected on, so their neighbours' counts and shares take in part of that weight.", "The empty d shell of Sr is projected on for the shares, and not for the counts.", "The d shell of Sr is wide enough to take in part of the neighbours' states, so its weight at the Fermi level can be too high.", "The remaining notes are on the crystal's structure and ground state.", "r²SCAN+U can choose the wrong magnetic order, or give one to a crystal that really has none."], "caution": "The crystal's structure or ground state is in some doubt; see the notes after the results.", "structure": {"cell": {"a": 5.652, "c": 6.928}, "sites": [["Sr", "1a", 0, 0, 0], ["Sr", "2d", "1/3", "2/3", 0.3384], ["Ti", "1b", 0, 0, 0.5], ["Nb", "2d", "1/3", "2/3", 0.8286], ["O", "3e", 0.5, 0, 0], ["O", "6i", 0.1654, 0.8346, 0.6648]], "relaxed_in": "r²SCAN+U (U = 1.4 eV on Ti)", "starting_structure": "a calculated one from the Alexandria database"}, "values": {"filled_shells": {"Ti 3d": {"electrons_per_atom": 2.1, "centre_eV": -5.13, "lower_mark_eV": -7.7, "upper_mark_eV": -0.2}, "Nb 4d": {"electrons_per_atom": 2.9, "centre_eV": -6.03, "lower_mark_eV": -8.1, "upper_mark_eV": -0.3}, "O 2p": {"electrons_per_atom": 5.0, "centre_eV": -5.82, "lower_mark_eV": -7.7, "upper_mark_eV": -4.3}}, "states_at_the_fermi_level_per_eV_per_atom": 0.24, "mean_states_per_eV_per_atom_in_ranges_from_the_fermi_level": {"−1.5 to 0 eV": 0.089, "−0.3 to 0 eV": 0.22, "0 to 0.3 eV": 0.25, "0 to 1.5 eV": 0.43}, "shares_at_the_fermi_level_percent": {"Nb 4d": 59, "Ti 3d": 25, "O 2p": 11, "Sr 4d": 3, "the rest": 2}, "states_at_the_fermi_level_per_eV_per_atom_of_its_element": {"Sr 4d": 0.04, "Ti 3d": 0.89, "Nb 4d": 1.05, "O 2p": 0.044}}, "ground_state": {"method": "r²SCAN+U", "program": "our DFT code", "energy_above_hull_meV_per_atom": 2, "magnetic_order": "ferromagnetic", "kind_of_order_is_decided_in_this_method": false}, "notes_on_the_results": {"notes": ["Within 1.5 eV of the Fermi level the density of states, per eV and atom and averaged over about 0.1 eV, is highest (0.97) at the upper end of that range. Unaveraged, it is under 0.002, as in a gap or a very light band, from about −3.68 to −0.83 eV.", "The remaining notes are on the crystal's structure and ground state.", "The magnetic order is undecided, since the lowest states are too close to rank with confidence.", "The ground state's Fermi level lies about 0.9 eV above a gap of about 2.8 eV, with 2 electrons between them for every 15 atoms.", "The crystal comes out as a metal with its U, which suits insulators: a U favours moments, and an order of charges or orbitals that would open a gap can be missed."]}, "run_times": {"this_property": ["Our DFT code, r²SCAN+U single point with density of states, 6 runs (15 atoms, 1,960-point k-mesh for the density of states, spin-polarised): from 53 s (245 k-points) to 2.0 min (968 k-points) on 16 vCPUs (AMD EPYC), summing to 8.3 min.", "Of these, the runs added for the analysis of the shells (methods run: r²SCAN+U) used 70 vCPU-minutes.", "Of these, the runs added for the analysis of the Fermi level (methods run: r²SCAN+U) used 63 vCPU-minutes.", "A calculation may also rest on runs that weren't added for it."]}}